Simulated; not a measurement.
{"formula": "Y2Rh5InAl2", "space_group": "P4/mbm", "property": "optical response and colour of a metal", "method": {"name": "r²SCAN", "program": "dft", "known_error": "In our tests on 21 metals, its reflectance near 633 nm missed the measured one by 4 percentage points in the median, but by 19 to 28 in copper, TiN and AuAl₂, and in an earlier test by 38 in VN."}, "notes": ["The spectrum is that of independent particles, without local fields or spin–orbit coupling. The free electrons' damping isn't calculated, but taken as 0.1 eV. The transitions between bands are smeared by 0.1 eV, and their lifetimes, which would smooth peaks and dips, are left out.", "A reflectance is a flat surface's at normal incidence, and the colour is that of its mirror reflection in daylight. They and ε are means over polarisations. The film is free-standing and has that mean ε, and the sunlight is AM1.5G. The sphere is far smaller than the wavelength, and a value for a range is a mean over photon energy.", "The lowest plasmon is taken as the first energy at which ε₁ rises through zero with an ε₂ under 2, or under 5 if that zero is sharp. The strongest peak of energy loss can lie far higher. Over 8 eV ε₁ often grazes zero, so the plasmon can be many eV wide, and another zero could have counted. Its energy hasn't been tested against measurement."], "values": {"unscreened_plasma_energy_of_free_electrons_eV": 3.53, "least_unscreened_plasma_energy_over_polarisations_eV": 2.44, "polarisation_of_plasmon_and_onset": "along c", "lowest_plasmon_eV": 13.26, "interband_onset_eV": null, "reflectance_percent": {"450 nm": 44, "550 nm": 56, "633 nm": 60, "650 nm": 61}, "permittivity_at_633_nm": {"ε1": -5.0, "ε2": 19}, "interband_ε2": {"0.5 eV": 38, "0.75 eV": 25, "1 eV": 33, "1.25 eV": 31, "1.5 eV": 28, "2 eV": 18, "3 eV": 9.4, "5 eV": 9.8}, "plasmonic_quality_−ε1/ε2_at_633_nm": 0.26, "colour_CIELAB": {"L*": 79, "a*": 0, "b*": 12, "C*": 12}, "sunlight_absorbed_by_an_opaque_piece_percent": 43, "daylight_through_a_10_nm_film_percent": 29, "width_of_hyperbolic_range_eV": 0.0, "absorption_of_a_small_sphere_in_water_um2_per_um3": {"400 to 700 nm": 20, "700 to 1350 nm": 4.5}, "mean_interband_ε2_from_800_to_2500_nm": 30}, "structure": {"cell": {"a": 9.924, "c": 3.458}, "sites": [["Y", "4g", 0.1756, 0.6756, 0], ["Rh", "2c", 0, 0.5, 0.5], ["Rh", "8j", 0.0682, 0.2105, 0.5], ["In", "2a", 0, 0, 0], ["Al", "4g", 0.3776, 0.8776, 0]], "relaxed_in": "r²SCAN", "starting_structure": "a calculated one from the Alexandria database"}, "ground_state": {"method": "r²SCAN", "program": "dft", "energy_above_hull_meV_per_atom": 75, "magnetic_order": "none"}, "notes_on_the_results": {"notes": ["The free electrons' plasma energy is 3.53 eV (2.4 across c and 5.0 along c). The plasmon is given for light polarised along c, where the crystal conducts best. That polarisation's ε₁ first rises through zero at 0.86 eV, but with an ε₂ of 28 that is too damped to count as a plasmon. The lowest zero that is sharp, or has little loss, is the plasmon at 13.26 eV.", "Up to 8 eV, the mean ε₂ of the transitions between bands has a local peak of 34 at 1.1 eV. For light polarised along c, the ε₂ of the transitions between bands is already over 1 at 0.3 eV, the lowest energy that is looked at, so no onset is given. A clear window, in which it stays under 1 just above the plasmon, is looked for only where the plasmon lies under 5 eV.", "At 633 nm, by axis, ε is −1.5 + 22i across c and −12 + 14i along c. Depending on the polarisation, it reflects 56% across c and 69% along c, a contrast of 13 points.", "The absorption of a small sphere of it in water has no strong, clear peak between 0.5 and 5 eV, but rises to 52 μm² per μm³ by 5 eV. The sphere's plasmon needs ε₁ near −3.5 and a small ε₂.", "From 1.10 eV to 1.84 eV, ε₁ is negative for one polarisation and positive for another, and that is the widest of several such stretches. But to count as hyperbolic it has to be larger in size than ε₂ in both, and no such range is 0.05 eV wide. Within that stretch it comes nearest at 1.44 eV, where ε is 8.0 + 26i across c and −12 + 32i along c."]}, "run_times": {"this_property": ["r²SCAN single point with independent-particle optics (20 atoms, 162 k-points, 301 bands, k·p interpolation between the k-points): 6.2 min on 4 vCPUs (Intel Xeon)."]}}